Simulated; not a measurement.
{"formula": "MgTe2", "space_group": "Pa-3", "property": "relaxed structure and formation energy", "method": {"name": "r²SCAN+rVV10", "program": "dft", "known_error": "On compounds with a large volume per atom in our tests, it missed measured formation enthalpies by 0.06 eV per atom and volumes by 1.7% on average. Its competing phases and elements may have used any of our builds. Put on one zero, their energies agreed within 0.13 meV per atom in nine of ten, but about one magnetic run in fifty ended in another state."}, "notes": ["A learned potential took the relaxation's first steps, and DFT finished it. No distortion of lower symmetry was looked for, except any that an order of spins or orbitals brings, so the crystal may be unstable against one.", "The values with spin–orbit coupling rest on a further run, with no atom moved. All the others leave it out.", "The hull is built from a list of measured and predicted phases of these elements, in the same method. Most of those were relaxed by a learned potential and then loosely by DFT, which in a few left the potential's cell as it was.", "The formation energy is relative to hcp Mg and trigonal Te.", "The gap in r²SCAN+rVV10 is typically 20 to 30% too narrow, by our tests."], "structure": {"cell": {"a": 7.044}, "sites": [["Mg", "4a", 0, 0, 0], ["Te", "8c", 0.3868, 0.3868, 0.3868]], "relaxed_in": "r²SCAN+rVV10", "before_relaxation": {"source": "a measured one from the Crystallography Open Database", "space_group": "Pa-3", "cell": {"a": 7.025}, "sites": [["Mg", "4a", 0, 0, 0], ["Te", "8c", 0.389, 0.389, 0.389]]}}, "values": {"formation_energy_eV_per_atom": -0.716, "energy_above_hull_meV_per_atom": 0, "cohesive_energy_eV_per_atom": 2.99, "band_gap_eV": 1.34, "gap_is_direct": false, "least_direct_gap_eV": 1.35, "density_g_per_cm3": 5.31, "volume_Å3_per_atom": 29.12, "magnetic_order": "none", "formation_energy_with_spin_orbit_eV_per_atom": -0.709, "band_gap_with_spin_orbit_eV": 1.27, "least_direct_gap_with_spin_orbit_eV": 1.27, "dimensions_of_bonding": 3, "is_polar": false, "nearest_neighbours_Å": {"Te–Te": 2.76, "Mg–Te": 2.95}, "neighbours": {"Mg": "6 Te at 2.95 Å [MgTe₆ octahedron, angles 86 to 94°]", "Te": "1 Te at 2.76 Å and 3 Mg at 2.95 Å"}, "lowest_mixture_of_other_formulas": [{"formula": "MgTe", "space_group": "P6_3mc", "share_of_atoms": 0.667, "formation_energy_eV_per_atom": -1.029, "structure_is_from": "the Materials Project"}, {"formula": "Te", "share_of_atoms": 0.333}], "energy_above_that_mixture_meV_per_atom": -30}, "measured": ["Measured at an unlisted temperature: a = 7.025 Å (Yanagisawa et al., Journal of Inorganic and Nuclear Chemistry 31, 943, 1969; COD 4031808). The relaxed volume is 0.8% larger. In the measured cell, the relaxed fractional coordinates put every atom within 0.03 Å of its measured place.", "Measured: volume 28.89 Å³/atom (diffraction)."], "notes_on_the_results": {"notes": ["Through its 6 Te, Mg shares corners with 12 Mg (Mg–Te–Mg 115°).", "Learned potentials relaxed some other structures of this formula and put them higher, and DFT didn't calculate them. The nearest are in space groups C2/m and Cmc2_1, and are estimated to lie about 105 and 105 meV per atom higher.", "The relaxed crystal is itself among the listed phases, one from the Materials Project, and the Materials Project or the COD lists a sample in its space group.", "No moments survive from a start with parallel spins.", "The band gap is indirect, from a point near k = (0.33, 0, 0) to Γ. At their nearest, the two edges' k-points lie 0.30 Å⁻¹ apart. The least direct gap lies at Γ. Here k is in the reciprocal axes of the conventional cell."]}, "run_times": {"relaxation_and_ground_state": ["r²SCAN+rVV10 single point, 3 runs (12 atoms): from 6 s (3×3×3 k-mesh) to 13 s (32 k-points, spin-polarised) on 4 vCPUs (Intel Xeon), summing to 26 s.", "r²SCAN+rVV10 relaxation (12 atoms, 32 k-points, 5 steps): 31 s on 4 vCPUs (Intel Xeon).", "r²SCAN+rVV10 single point with band energies, 2 runs (12 atoms, 32 k-points): 7 s (bands at 9 k-points) and 10 s (bands at 33 k-points) on 4 vCPUs.", "r²SCAN+rVV10+SOC single point with band energies (12 atoms, 3×3×3 k-mesh, bands at 10 k-points): 7 s on 16 vCPUs (AMD EPYC).", "Together these used 6.8 vCPU-minutes."]}}